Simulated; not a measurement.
{"formula": "Sc4Pd3Ag", "space_group": "P4/mmm", "property": "optical response and colour of a metal", "method": {"name": "r²SCAN", "program": "dft", "known_error": "In our tests on 21 metals, its reflectance near 633 nm missed the measured one by 4 percentage points in the median, but by 19 to 28 in copper, TiN and AuAl₂, and in an earlier test by 38 in VN."}, "notes": ["The spectrum is that of independent particles, without local fields or spin–orbit coupling. The free electrons' damping isn't calculated, but taken as 0.1 eV. The transitions between bands are smeared by 0.1 eV, and their lifetimes, which would smooth peaks and dips, are left out.", "A reflectance is a flat surface's at normal incidence, and the colour is that of its mirror reflection in daylight. They and ε are means over polarisations. The film is free-standing and has that mean ε, and the sunlight is AM1.5G. The sphere is far smaller than the wavelength, and a value for a range is a mean over photon energy. The dip is the lowest clear local minimum from 390 to 750 nm, and its place is only rough.", "The lowest plasmon is taken as the first energy at which ε₁ rises through zero with an ε₂ under 2, or under 5 if that zero is sharp. The strongest peak of energy loss can lie far higher. Over 8 eV ε₁ often grazes zero, so the plasmon can be many eV wide, and another zero could have counted. Its energy hasn't been tested against measurement."], "values": {"unscreened_plasma_energy_of_free_electrons_eV": 5.62, "least_unscreened_plasma_energy_over_polarisations_eV": 4.26, "polarisation_of_plasmon_and_onset": "across c", "lowest_plasmon_eV": 10.96, "interband_onset_eV": null, "reflectance_percent": {"450 nm": 22, "550 nm": 38, "633 nm": 56, "650 nm": 59}, "permittivity_at_633_nm": {"ε1": -4.5, "ε2": 5.5}, "dip_in_reflectance": {"wavelength_nm": 460, "reflectance_percent": 22}, "interband_ε2": {"0.5 eV": 41, "0.75 eV": 20, "1 eV": 17, "1.25 eV": 10, "1.5 eV": 6.6, "2 eV": 5.1, "3 eV": 5.7, "5 eV": 12}, "plasmonic_quality_−ε1/ε2_at_633_nm": 0.81, "colour_CIELAB": {"L*": 70, "a*": 9, "b*": 24, "C*": 25}, "sunlight_absorbed_by_an_opaque_piece_percent": 38, "daylight_through_a_10_nm_film_percent": 59, "width_of_hyperbolic_range_eV": 0.0, "absorption_of_a_small_sphere_in_water_um2_per_um3": {"400 to 700 nm": 31, "700 to 1350 nm": 6.6}, "mean_interband_ε2_from_800_to_2500_nm": 17}, "structure": {"cell": {"a": 3.331, "c": 13.24}, "sites": [["Sc", "2g", 0, 0, 0.1219], ["Sc", "2g", 0, 0, 0.3657], ["Pd", "1c", 0.5, 0.5, 0], ["Pd", "2h", 0.5, 0.5, 0.2436], ["Ag", "1d", 0.5, 0.5, 0.5]], "relaxed_in": "r²SCAN", "starting_structure": "a guess, made by putting other elements into another crystal's structure, and relaxing or resizing it with learned potentials"}, "ground_state": {"method": "r²SCAN", "program": "dft", "energy_above_hull_meV_per_atom": 0, "magnetic_order": "none"}, "notes_on_the_results": {"notes": ["The DFT code found the electrons' ground state again for the spectrum, with its own PAW datasets, at the structure that an earlier build had relaxed. The spectrum's ε₁ includes, at each photon energy, the part from the empty bands above those that are summed, and from the atoms' cores where their datasets allow that.", "The free electrons' plasma energy is 5.62 eV (6.2 across c and 4.3 along c). The plasmon is given for light polarised across c, where the crystal conducts best. That polarisation's ε₁ first rises through zero at 2.39 eV, but with an ε₂ of 4.9 that is too damped to count as a plasmon. With such a loss a zero counts only if its width is under a fifth of its energy, and this one's width is 1.78 eV. The lowest zero that is sharp, or has little loss, is the plasmon at 10.96 eV.", "Up to 8 eV, the mean ε₂ of the transitions between bands has a local peak of 15 at 4.7 eV. For light polarised across c, the ε₂ of the transitions between bands is already over 1 at 0.3 eV, the lowest energy that is looked at, so no onset is given. A clear window, in which it stays under 1 just above the plasmon, is looked for only where the plasmon lies under 5 eV.", "Between 0.5 and 5 eV, a small sphere of it in water absorbs with its most prominent peak at 2.12 eV, where its cross-section for each volume is 42 μm² per μm³ and ε is −2.4 + 4.8i for the polarisation that absorbs most. The sphere's plasmon needs ε₁ near −3.5 and a small ε₂.", "From 4.75 eV to 4.89 eV, ε₁ is negative for one polarisation and positive for another, and that is the widest of several such stretches. But to count as hyperbolic it has to be larger in size than ε₂ in both, and no such range is 0.05 eV wide. Within that stretch it comes nearest at 4.80 eV, where ε is 1.2 + 14i across c and −1.6 + 15i along c."]}, "run_times": {"this_property": ["r²SCAN single point with independent-particle optics (8 atoms, 392 k-points, 79 empty bands, k·p interpolation between the k-points): 30 s on 16 vCPUs (Intel Xeon)."]}}